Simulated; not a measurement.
{"reaction": "Ti(C5Me5)(OMe)3 → Ti(C5Me5)H(OMe)2 + HCHO", "what": "β-Hydride elimination from OMe in trimethoxo(pentamethylcyclopentadienyl)titanium, in the gas", "ligands": {"C5Me5": "pentamethylcyclopentadienyl", "OMe": "methoxo"}, "about": "Each species is calculated as one uncharged molecule in vacuum, in its lowest form found, whatever its form in a real solid, liquid or vapour. Molecules are chosen to fill series, and some have never been made.", "series": ["β-Hydride elimination from X in Ti(C5Me5)X3, in the gas", "β-Hydride elimination from OMe in Ti(OMe)3Z, in the gas"], "method": {"program": "The DFT code, in Gaussian basis sets, with all electrons and scalar relativity (X2C).", "structures": "Shapes, conformers and spins were searched with the learned potential OrbMol-v2. The lowest few of each spin were then relaxed in PBE0-D3(BJ), which also gave the harmonic vibrations. That used x2c-TZVPPall on C and H, and the energies' basis on other atoms.", "energies": "Single points on those structures, each with a search for lower electronic states, in x2c-TZVPPall (quadruple zeta from K on) with added diffuse functions, and with no counterpoise correction. Open shells are unrestricted, and so is a singlet where that lowers it. Each species has the spin that is lowest in ωB97M-V, which is the main method. ωB97M(2) is a double hybrid.", "CCSD(T)": "On restricted Hartree–Fock orbitals, in x2c-TZVPPall, plus MP2's change on going to x2c-QZVPPall with added diffuse functions. Hf to Hg instead have cc-pwCVTZ-PP and cc-pwCVQZ-PP, with core potentials. The valence is correlated, with any shells just under it, and the rest is frozen. It isn't extrapolated to a complete basis.", "thermal_terms": "An ideal gas at 1 bar, of rigid rotors with PBE0-D3(BJ)'s unscaled harmonic vibrations. The entropy of modes under about 100 cm⁻¹ is damped by Grimme's formula. Only one conformer counts, so entropies and free energies of floppy molecules are rough. All the methods share these terms, and the spin–orbit shift.", "charges_and_bond_orders": "Intrinsic charges and spin populations come from the DFT code's own form of intrinsic atomic orbitals, and bond orders are Wiberg–Mayer indices in similar orbitals.", "spin_orbit_coupling": "Only degenerate radicals' first-order lowering is counted, from their PBE0 orbitals, or for a free atom from the DFT code's built-in PBE atom."}, "check_against_measurements": "This kind of step is unchecked, as the check had no such case. On 16 measured enthalpies of reductive elimination (of H2, CH4, SiH4 or a halogen, mostly from groups 13 and 14), ωB97M-V is off by a mean of 11 kJ/mol (3.7%), and passes the marks that were set beforehand.", "check_of_the_search": "Of 139 random reactions that were searched again, with 2.5 times the effort and other random starts, 0 of 263 species and 2 of 32 saddles came out over 4 kJ/mol lower. The largest fall in a barrier was 41 kJ/mol (13%). The reaction enthalpies moved by a mean of 0.1 kJ/mol (0.04%). That leaves out 1 whose repeat hadn't ended.", "products_less_reactants": {"enthalpy_at_298_K_kJ_per_mol": {"ωB97M-V": 208.4, "PBE0-D3(BJ)": 220.7, "r²SCAN-D4": 230.3, "ωB97M(2)": 213.3, "CCSD(T)": 211.0}, "agreement": "The 5 values agree on its sign. They span 22 kJ/mol, or 11% of ωB97M-V's.", "its_parts_kJ_per_mol": {"ωB97M-V electronic energy": 227.7, "spin–orbit shift": 0.0, "PBE0-D3(BJ) zero-point energy": -20.8, "heating to 298 K": 1.5}, "PBE0-D3(BJ)_entropy_at_298_K_J_per_mol_K": 153, "ωB97M-V_Gibbs_energy_at_1_bar_kJ_per_mol": {"298 K": 163, "500 K": 130, "700 K": 98}, "D3(BJ)_dispersion's_part_of_PBE0's_value_kJ_per_mol": 13.4}, "barrier": {"path": "One step, in the reactant's spin, in which a hydrogen moves from the ligand's β carbon to the centre, through a four-membered ring. No other mechanism was searched, and one may be faster.", "search": "It's the lowest found in 40 tries with the learned potential OrbMol-v2, refined in PBE0-D3(BJ). It was followed downhill to both sides in PBE0-D3(BJ) too.", "check_against_measurements": "This reaction counts as unchecked, as the check had too few cases like it. A check on 9 measured activation energies (of β-hydride elimination from alkyls of B, Al and Ga, and of the decay of SiH4, Si2H6 and GeH4) missed its marks, as only 5 gave a saddle in PBE0. With ωB97M-V added for such saddles, 9 of the same cases give one, and ωB97M-V is off by a mean of 10 kJ/mol (6.3%), and most on Si2H6, whose saddle lies under its products. Its changes between like molecules are 83% off, and too few are clear for a verdict.", "from_the_separate_reactants_to_the_saddle_without_tunnelling": {"enthalpy_at_298_K_kJ_per_mol": {"ωB97M-V": 228.2, "PBE0-D3(BJ)": 217.8, "r²SCAN-D4": 212.9, "ωB97M(2)": 225.5, "CCSD(T)": 226.2}, "agreement": "The 5 values agree on its sign. They span 15 kJ/mol, or 7% of ωB97M-V's.", "its_parts_kJ_per_mol": {"ωB97M-V electronic energy": 243.1, "spin–orbit shift": 0.0, "PBE0-D3(BJ) zero-point energy": -11.9, "heating to 298 K": -2.9}, "PBE0-D3(BJ)_entropy_at_298_K_J_per_mol_K": -24, "ωB97M-V_Gibbs_energy_at_1_bar_kJ_per_mol": {"298 K": 235, "500 K": 238, "700 K": 239}, "D3(BJ)_dispersion's_part_of_PBE0's_value_kJ_per_mol": -4.1}, "saddle_in_PBE0-D3(BJ)": {"imaginary_wavenumber_cm⁻¹": 248, "breaking": [{"bond": "C–H", "length_Å": 1.491, "order": 0.41}, {"bond": "Ti–O", "length_Å": 3.038, "order": 0.15}], "forming": [{"bond": "Ti–H", "length_Å": 1.77, "order": 0.41}], "moving_hydrogen's_intrinsic_charge_e": -0.14, "centre's_intrinsic_charge_e": 1.32, "atoms_Å": "Ti 0.000 0.000 0.000; C 1.889 2.433 1.575; C 1.657 1.661 0.324; C 0.856 2.070 -0.777; C 0.022 3.304 -0.814; C 0.997 1.108 -1.799; C 0.376 1.132 -3.154; C 1.890 0.098 -1.333; C 2.348 -1.074 -2.131; C 2.314 0.455 -0.030; C 3.315 -0.260 0.810; H 2.814 3.012 1.493; H 1.982 1.764 2.431; H 1.078 3.134 1.769; H -0.572 3.414 0.096; H -0.662 3.304 -1.661; H 0.650 4.195 -0.900; H -0.006 0.151 -3.442; H 1.112 1.428 -3.906; H -0.450 1.839 -3.208; H 1.541 -1.495 -2.733; H 3.150 -0.783 -2.816; H 2.734 -1.867 -1.492; H 4.288 0.236 0.741; H 3.451 -1.291 0.485; H 3.008 -0.274 1.855; C -2.626 0.815 -1.454; O -1.603 0.188 -0.763; H -2.547 0.614 -2.527; H -2.608 1.900 -1.303; H -3.593 0.436 -1.109; C 0.842 -2.818 0.850; O 0.125 -1.752 0.318; H 0.165 -3.658 1.036; H 1.311 -2.520 1.791; H 1.613 -3.157 0.150; C -0.204 0.204 2.778; O 0.927 -0.311 2.877; H -0.438 0.882 1.471; H -0.418 1.183 3.253; H -1.106 -0.432 2.705"}}, "rates": {"method": "Transition-state theory for this one path, with no tunnelling or recrossing. It's capped where the step or its reverse would outrun the collisions of hard spheres 5 Å across. It's the forward rate alone, in the high-pressure limit, so a small molecule at a reactor's pressure can be far slower, and a surface far faster. The rates aren't checked against measurements, and an error of 10 kJ/mol changes one 8-fold at 300 °C. The methods share their entropies, whose error can be tenfold too, and isn't in the spread.", "200 °C": {"log10_of_the_rate_per_s": {"ωB97M-V": -13.2, "PBE0-D3(BJ)": -12.1, "r²SCAN-D4": -11.5, "ωB97M(2)": -12.9, "CCSD(T)": -13.0}, "spread_across_methods_in_powers_of_ten": 1.7, "in_ωB97M-V": {"set_by": "the saddle", "ΔH_kJ_per_mol": 227, "log10_of_the_prefactor_of_exp(−ΔH/RT)_per_s": 11.9}}, "300 °C": {"log10_of_the_rate_per_s": {"ωB97M-V": -8.6, "PBE0-D3(BJ)": -7.7, "r²SCAN-D4": -7.2, "ωB97M(2)": -8.4, "CCSD(T)": -8.5}, "spread_across_methods_in_powers_of_ten": 1.4, "in_ωB97M-V": {"set_by": "the saddle", "ΔH_kJ_per_mol": 227, "log10_of_the_prefactor_of_exp(−ΔH/RT)_per_s": 12.1}}, "400 °C": {"log10_of_the_rate_per_s": {"ωB97M-V": -5.4, "PBE0-D3(BJ)": -4.6, "r²SCAN-D4": -4.2, "ωB97M(2)": -5.2, "CCSD(T)": -5.3}, "spread_across_methods_in_powers_of_ten": 1.2, "in_ωB97M-V": {"set_by": "the saddle", "ΔH_kJ_per_mol": 227, "log10_of_the_prefactor_of_exp(−ΔH/RT)_per_s": 12.2}}}, "species": [{"species": "Ti(C5Me5)(OMe)3", "name": "trimethoxo(pentamethylcyclopentadienyl)titanium", "formula": "C13H24O3Ti", "spin": "singlet", "starts_relaxed": {"by the learned potential": 32, "by DFT, until clearly higher": 2}, "in_PBE0-D3(BJ)": {"bonds_to_the_centre": [{"ligand": "C5Me5", "count": 1, "binds": "by 5 of its 5 possible donor atoms", "distances_Å": {"Ti–C": [2.358, 2.367, 2.377, 2.389, 2.402]}, "sum_of_those_bonds'_orders": 1.1, "ligand's_intrinsic_charge_e": -0.28}, {"ligand": "OMe", "count": 1, "distances_Å": {"Ti–O": 1.815}, "bond_order": 0.94, "relaxed_force_constant_N_per_m": 290, "ligand's_intrinsic_charge_e": -0.38}, {"ligand": "OMe", "count": 1, "distances_Å": {"Ti–O": 1.796}, "bond_order": 0.98, "relaxed_force_constant_N_per_m": 346, "ligand's_intrinsic_charge_e": -0.36}, {"ligand": "OMe", "count": 1, "distances_Å": {"Ti–O": 1.844}, "bond_order": 0.87, "relaxed_force_constant_N_per_m": 297, "ligand's_intrinsic_charge_e": -0.41}], "angles_degrees": {"C5Me5–Ti–O": [110, 118, 119], "O–Ti–O": [101, 103, 105]}, "centre's_charge_e": {"intrinsic": 1.42, "Bader": 2.17}, "dipole_moment_D": 1.41, "highest_filled_level_eV": -6.17, "orbital_gap_eV": 5.64, "zero_point_energy_kJ_per_mol": 913.7, "entropy_at_298_K_J_per_mol_K": 678, "strongest_harmonic_infrared_bands_[cm⁻¹,km/mol]": [[589, 265], [1166, 206], [1188, 282], [1223, 304], [2993, 322]], "atoms_Å": "Ti 0.000 0.000 0.000; C 2.021 2.386 1.408; C 1.768 1.617 0.161; C 0.890 2.023 -0.877; C 0.081 3.274 -0.857; C 0.945 1.048 -1.901; C 0.250 1.075 -3.219; C 1.834 0.025 -1.482; C 2.190 -1.175 -2.292; C 2.348 0.383 -0.209; C 3.350 -0.378 0.591; H 2.470 3.357 1.180; H 2.701 1.854 2.073; H 1.089 2.557 1.949; H -0.403 3.409 0.112; H -0.696 3.267 -1.620; H 0.711 4.151 -1.034; H -0.343 0.173 -3.385; H 0.977 1.146 -4.032; H -0.417 1.932 -3.302; H 1.314 -1.610 -2.777; H 2.900 -0.913 -3.083; H 2.654 -1.951 -1.684; H 4.346 0.061 0.487; H 3.416 -1.416 0.268; H 3.103 -0.379 1.654; C -2.618 0.800 -1.266; O -1.590 -0.046 -0.874; H -2.407 1.266 -2.235; H -2.780 1.600 -0.534; H -3.550 0.233 -1.364; C 0.925 -2.877 0.786; O 0.245 -1.716 0.469; H 0.214 -3.670 1.039; H 1.590 -2.729 1.644; H 1.531 -3.228 -0.058; C -1.503 0.325 2.389; O -0.498 0.841 1.563; H -2.451 0.210 1.850; H -1.668 1.004 3.231; H -1.227 -0.658 2.788"}}, {"species": "Ti(C5Me5)H(OMe)2", "name": "hydridodimethoxo(pentamethylcyclopentadienyl)titanium", "formula": "C12H22O2Ti", "spin": "singlet", "starts_relaxed": {"by the learned potential": 32, "by DFT, until clearly higher": 1}, "in_PBE0-D3(BJ)": {"bonds_to_the_centre": [{"ligand": "C5Me5", "count": 1, "binds": "by 5 of its 5 possible donor atoms", "distances_Å": {"Ti–C": [2.336, 2.337, 2.357, 2.36, 2.362]}, "sum_of_those_bonds'_orders": 1.14, "ligand's_intrinsic_charge_e": -0.26}, {"ligand": "H", "count": 1, "distances_Å": {"Ti–H": 1.693}, "bond_order": 0.82, "relaxed_force_constant_N_per_m": 168, "ligand's_intrinsic_charge_e": -0.27}, {"ligand": "OMe", "count": 2, "distances_Å": {"Ti–O": 1.788}, "bond_order": 1.01, "relaxed_force_constant_N_per_m": 367, "ligand's_intrinsic_charge_e": -0.35}], "angles_degrees": {"C5Me5–Ti–H": [102], "C5Me5–Ti–O": [120], "H–Ti–O": [101], "O–Ti–O": [109]}, "centre's_charge_e": {"intrinsic": 1.23, "Bader": 2.02}, "dipole_moment_D": 2.5, "highest_filled_level_eV": -6.27, "orbital_gap_eV": 5.62, "zero_point_energy_kJ_per_mol": 822.8, "entropy_at_298_K_J_per_mol_K": 613, "strongest_harmonic_infrared_bands_[cm⁻¹,km/mol]": [[1214, 640], [1235, 227], [1728, 217], [2998, 218], [3042, 166]], "atoms_Å": "Ti 0.000 0.000 0.000; C 2.602 0.603 -2.079; C 1.664 1.247 -1.116; C 1.848 1.403 0.277; C 3.035 0.987 1.077; C 0.709 2.078 0.797; C 0.530 2.476 2.222; C -0.174 2.334 -0.278; C -1.496 3.018 -0.209; C 0.409 1.810 -1.460; C -0.119 1.973 -2.844; H 3.020 1.342 -2.768; H 2.102 -0.157 -2.682; H 3.438 0.127 -1.567; H 3.560 0.150 0.618; H 3.748 1.812 1.172; H 2.753 0.685 2.086; H 1.202 3.300 2.481; H -0.487 2.813 2.418; H 0.745 1.655 2.909; H -2.240 2.505 -0.822; H -1.427 4.047 -0.572; H -1.880 3.054 0.810; H 0.206 1.160 -3.491; H -1.208 1.990 -2.856; H 0.236 2.913 -3.280; H -0.809 -0.273 -1.462; C -2.402 0.280 1.978; O -1.363 -0.106 1.153; H -3.222 0.718 1.398; H -2.071 1.022 2.714; H -2.794 -0.584 2.524; C 2.063 -2.347 0.064; O 0.981 -1.491 0.133; H 1.723 -3.372 -0.114; H 2.747 -2.072 -0.747; H 2.627 -2.338 1.004"}}, {"species": "HCHO", "name": "formaldehyde", "formula": "CH2O", "smiles": "C=O", "spin": "singlet"}], "run_times": ["search over shapes, conformers and spins, with the learned potential OrbMol-v2, 3 runs (4 to 41 atoms): 12 to 427 s each on 4 vCPUs (AMD EPYC, Intel Xeon).", "PBE0-D3(BJ) relaxations and vibrations, in the DFT code, 2 runs (37 to 41 atoms): 279 to 743 s each on 16 vCPUs (AMD EPYC).", "single points in four functionals, with PBE0's charges and bond orders, in the DFT code, 3 runs (37 to 41 atoms): 255 to 404 s each on 16 vCPUs (AMD EPYC).", "PBE0-D3(BJ) relaxations and vibrations, in the DFT code (4 atoms): 8 s on 4 vCPUs (AMD EPYC).", "single points in four functionals, with PBE0's charges and bond orders, in the DFT code (4 atoms): 11 s on 4 vCPUs (AMD EPYC).", "CCSD(T) in a triple-zeta basis, and MP2 in a quadruple-zeta one, in the DFT code, 2 runs (37 to 41 atoms): 98 to 223 s each on one H200.", "CCSD(T) in a triple-zeta basis, and MP2 in a quadruple-zeta one, in the DFT code (4 atoms): 4 s on 4 vCPUs (AMD EPYC).", "search for the saddle point, with the learned potential OrbMol-v2 (41 atoms): 2,191 s on 4 vCPUs (AMD EPYC).", "PBE0-D3(BJ) saddle search and vibrations, in the DFT code (41 atoms): 1,829 s on 16 vCPUs (AMD EPYC).", "CCSD(T) in a triple-zeta basis, and MP2 in a quadruple-zeta one, in the DFT code (41 atoms): 432 s on one H100."]}